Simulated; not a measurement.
{"formula": "TeSe3O", "space_group": "P1", "property": "point defect", "of": {"defect": "Se vacancy", "site": ["Se", "1a", 0.1193, 0.5622, 0.3597]}, "method": {"name": "HSE06 supercell at one k-point, with the atoms held where r²SCAN+rVV10 left them after a search in PBEsol, and corrected for its size", "program": "VASP 6.6.1, with our DFT code for the band gap and the permittivities, and pydefect 0.10.1 for the correction", "known_error": "Seven anion vacancies' levels were 0.5 eV from measured ones on average."}, "notes": ["Only the nearest neighbours are listed, so longer bonds may be left out.", "The remaining notes are on the crystal's structure and ground state.", "The gap in r²SCAN+rVV10 is typically 20 to 30% too narrow, by our tests.", "With spin–orbit coupling a gap in r²SCAN+rVV10 is usually too narrow, so it needn't be nearer the real one than the gap without."], "caution": "Some of these results are doubtful; see the notes after them.", "values": {"host_band_gap_eV": 1.84, "stable_charges": null, "transition_levels": [{"charges": "+2/0", "above_valence_band_eV": null, "below_conduction_band_eV": null}, {"charges": "0/-2", "above_valence_band_eV": null, "below_conduction_band_eV": null}]}, "structure": {"cell": {"a": 4.292, "b": 6.213, "c": 9.954, "alpha": 101.27, "beta": 98.02, "gamma": 95.71}, "sites": [["Te", "1a", 0, 0, 0], ["Te", "1a", 0.3267, 0.5529, 0.8576], ["Se", "1a", 0.1193, 0.5622, 0.3597], ["Se", "1a", 0.2708, 0.9002, 0.7171], ["Se", "1a", 0.2645, 0.2219, 0.4055], ["Se", "1a", 0.4219, 0.3339, 0.0748], ["Se", "1a", 0.8498, 0.7148, 0.5411], ["Se", "1a", 0.8767, 0.9728, 0.251], ["O", "1a", 0.3326, 0.8015, 0.0154], ["O", "1a", 0.7718, 0.6078, 0.887]], "relaxed_in": "r²SCAN+rVV10", "starting_structure": "a calculated one from the Alexandria database"}, "ground_state": {"method": "r²SCAN+rVV10", "program": "our DFT code", "energy_above_hull_meV_per_atom": 111, "magnetic_order": "none"}, "notes_on_the_results": {"notes": ["From another starting structure this defect rearranged the whole cell, so a lower form exists, its energies are upper limits, and its levels may be wrong.", "Charges from +2 to −2 were calculated, in a supercell of 50 atoms whose images lie 11.1 Å apart. There, at one mean-value k-point, away from Γ, VASP relaxed 18 defect structures with PBEsol, and then, with r²SCAN+rVV10, the best at each charge that the defect held. A relaxation stops, often at its first step in the second functional, once it is predicted to gain under 4 meV more in the first or 8 meV in the second, and that gain is counted. One that runs out of steps may have up to 50 meV left. The size correction (after Kumagai and Oba) uses a static permittivity of 11 to 33 by axis. Of three sites it is on the one that is lowest at a charge of 0, by 0.02 and 0.02 eV in PBEsol. Its other charges were started only there, and on another site its levels may differ. Of the six sites that Se has, only three were calculated.", "VASP then ran HSE06 on four of the defect's structures and on the perfect cell, with the atoms held. Those are the states that were stable in r²SCAN or might become so, and the hybrid hasn't tested any other charge. The valence-band top is the perfect cell's highest level, moved by r²SCAN's step from its k-point to the true top, and the gap of 1.8 eV is HSE06's by our DFT code. These values leave out spin–orbit coupling, which narrows the ground state's gap by 0.12 eV.", "As the Fermi level rises through the gap, the defect's charge seems to go from +2 to 0, then −2. (+2/0) isn't settled, and came out 0.38 eV above the valence-band top and 1.46 eV below the conduction-band bottom. It takes more than one electron at once (negative U), and there the charge +1 lies 0.29 eV higher. (0/−2) isn't settled: at a charge of −1, its hole might trap itself in so polar a crystal, and no distortion that would trap it was calculated. Whatever that state's energy, the charges 0 and −2 cross 1.06 eV above the valence-band top and 0.78 eV below the conduction-band bottom. The charge of 0 may not be stable at all, since the state at a charge of −1 may lie lower.", "Counting from the valence-band top, the study from r²SCAN+rVV10's energies, in the same gap, has (+2/0) at 0.23 eV; (0/−2) unsettled at 0.98 eV.", "At a charge of 0, its 2 nearest Se (at first 2.37 Å away) move about 0.5 Å inwards, and two Se have formed a bond of 2.52 Å. At a charge of −2, one Se atom nearby moves 2.0 Å, to lie between two empty sites, and then has 1 Se at 2.36 Å. At a charge of +2, one Se atom nearby moves 1.0 Å away from the site, and then has 2 Se at 2.29 to 2.45 Å, while 2 other Se atoms move 0.5 to 0.6 Å towards the site, and 4 atoms have between them formed 2 Se–Se bonds of 2.42 to 2.45 Å."]}, "run_times": {"this_property": ["Our DFT code, r²SCAN single point, 2 runs (10 atoms): 13 s (40 k-points) and 36 s (162 k-points) on 4 vCPUs (Intel Xeon 6975P-C).", "Our DFT code, r²SCAN single point with band energies, 2 runs (10 atoms, 40 k-points): 20 s (bands at 97 k-points) and 48 s (bands at 155 k-points) on 4 vCPUs.", "Our DFT code, r²SCAN single point with band energies (10 atoms, 40 k-points, bands at 45 k-points): 3 s on one H100 GPU.", "Our DFT code, r²SCAN single point with band energies (10 atoms, 84 k-points, bands at 4 k-points): 9 s on 16 vCPUs (AMD EPYC).", "Our DFT code, HSE06 single point with band energies (10 atoms, 84 k-points, bands at 9 k-points): 4.6 min on 32 vCPUs (AMD EPYC).", "Our DFT code, r²SCAN DFPT Γ-point phonons, permittivity and Born charges with their ground state (10 atoms, 80 k-points, further k-points of its own for the field's response): 97 s on 16 vCPUs (AMD EPYC).", "pydefect, finite-size charge corrections, 19 runs: 2 to 3 s each on 4 vCPUs, summing to 42 s.", "Its runs, timed or not, include those on the perfect crystal, and the semilocal search for the defect's structures."]}}